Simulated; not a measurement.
{"layers_of": "C2H5", "formula": "C2H5", "series": "Only the coverage changes.", "face": "Al₃Ti(110)", "about": "Part of a network of reactions for the thermal atomic layer deposition of Al3Ti on itself. The slab was cut from the crystal at rev-vdW-DF2's lattice (a = 3.833, c = 8.610 Å), and is 8.1 Å thick, with its lowest 57% of atoms held and Al outermost. In rev-vdW-DF2 it had the lowest surface energy of 23 endings of 9 low-index faces that aren't polar, each in its smallest cell, at chemical potentials midway between those of the film's equilibria with its two neighbouring solids. In rev-vdW-DF2's tests of this slab with Cl, CO and an adatom, a finer k-mesh than the energies' moved an energy of adsorption by up to 0.03 eV (1.9%), a wider cell (where the site was the same) by 0.007 eV (0.5%), and more held layers by 0.07 eV (4.5%), where the percentages are of those energies' mean size.", "method": "Plane-wave PAW DFT in our DFT code. rev-vdW-DF2 made the structures and vibrations, from starts that learned potentials proposed, and r²SCAN+rVV10, optB88-vdW and RPBE are single points on those structures. optB88-vdW is close kin to rev-vdW-DF2, so their agreement shows little. RPBE has no dispersion, so it binds large fragments too weakly, to the slab and to each other. A star marks what is adsorbed. Energies are electronic, with no zero-point energy unless they say so. PET-MAD ran with D3 dispersion. The slab is Al66Ti18, with its lowest 48 atoms held, in a cell of 1.40 nm² by 27.5 Å, with a dipole correction. Its k-mesh is 2×2 shifted for structures and 3×3 shifted for energies, which are extrapolated from a Gaussian smearing of 0.2 eV. Each energy had a search for lower electronic states. rev-vdW-DF2's also tested for a magnet, and the other methods have spin only where it found one. Each layer is the lowest that was found with every copy whole and touching the slab, and with no atom of the slab over about 1.8 Å from its site. It has to repeat with the cell, so an order that doesn't fit is missed. Copies may not come within bonding distance, of about 1.25 single bonds, except by metal, Si or B atoms, or as bare P. Nothing here tests a layer against breaking up, or against a compound of the film.", "known_errors": ["Against 9 binding energies of H, O and small molecules on Ru, Rh and Ir, derived from measurements, the mean absolute error was 0.33 eV (29% of the mean size) in rev-vdW-DF2, 0.49 (43%) in r²SCAN+rVV10, 0.33 (29%) in optB88-vdW and 0.29 (25%) in RPBE. In rev-vdW-DF2, all of them were too strong. RPBE's error is mostly that of NH₃ and two alkanes, which it binds too weakly or not at all. In rev-vdW-DF2, 7 differences between them of over 0.2 eV (0.61 on average) were 25% off, and 100% had the right sign. So rev-vdW-DF2 missed our pass mark (0.2 eV and 25%, with differences under 50% off and 85% right in sign). Trends between faces are barely tested. No measured case had a halogen, a precursor or a large ligand, or was on Mo or a compound.", "Against the 7 densest layers seen in vacuum on Ru and Rh, the mean absolute error was 0.10 of a layer (17% of the mean size) in rev-vdW-DF2, 0.14 (23%) in r²SCAN+rVV10, 0.10 (17%) in optB88-vdW and 0.08 (14%) in RPBE. Ours end where one more molecule binds by under 30 kT, partly at assumed temperatures, and Cl's and Br's were 56% and 31% too dense in rev-vdW-DF2, though slow sticking may limit the measured ones. Against 2 measured falls of binding with coverage on Ru, the mean absolute error was 0.18 eV (41% of the mean size) in rev-vdW-DF2, 0.15 (34%) in r²SCAN+rVV10, 0.18 (40%) in optB88-vdW and 0.07 (16%) in RPBE. So rev-vdW-DF2 met our pass mark (20% in the layers, and 0.2 eV and 50% in the falls). No measured case was of a large ligand, or on Mo or a compound.", "For 42 random fragments and faces, a search twice as long from another seed differed by 0.010 eV a copy on average over 216 counts (4% of their mean change with coverage), and 0.24 at worst, where no atom of the slab had moved by over 0.8 Å. Where one had, it was 0.037 eV a copy on average over 69 counts (11% of their mean change with coverage), and 0.23 at worst.", "In 54 random cases with no spin in the narrower cells, VASP's r²SCAN+rVV10 gave the changes in a copy's mean energy with coverage within 0.011 eV of this program's on average (2.4% of their mean size), and 0.05 eV at worst."], "search": "At each count the learned potential PET-MAD began 64 to 128 relaxations, of ordered and random arrangements and of changes to the lowest. Another learned potential also ranked the lowest, with short anneals. DFT relaxed up to 5 of each count, and a lower one may exist.", "reaction": "2 CH4(g) → C2H5* + 1.5 H2(g)", "how_to_read": "A further copy's energy is the mean for those added since the row before. Structures have z from the clean slab's highest atom, and leave out H. Distances between copies leave out H.", "clean_face_in_rev-vdW-DF2": {"sides_Å": [[10.84, 0.0], [-2.71, 12.91]], "repeats_of_its_smallest_cell": 6, "work_function_eV": 4.3, "highest_atoms_Å": "Ti 2.71 0.00 -1.28; Ti 8.13 0.00 -1.28; Ti 5.42 4.30 -1.28; Ti 0.00 4.30 -1.28; Ti 2.71 8.61 -1.28; Ti 8.13 8.61 -1.28; Al 5.42 0.00 -1.10; Al 0.00 0.00 -1.10; Al 8.13 4.30 -1.10; Al 2.71 4.30 -1.10; Al 5.42 8.61 -1.10; Al 0.00 8.61 -1.10; Al 4.06 2.15 0.00; Al 9.49 2.15 0.00; Al 6.78 6.46 0.00; Al 1.36 6.46 0.00; Al 4.07 10.76 0.00; Al -1.36 10.76 0.00; Al 6.78 2.15 0.00; Al 1.35 2.15 0.00; Al -1.36 6.46 0.00; Al 4.07 6.46 0.00; Al 6.78 10.76 0.00; Al 1.36 10.76 0.00"}, "layers": [{"copies": 1, "per_nm²": 0.7, "each_further_copy_eV": {"rev-vdW-DF2": 1.19, "r²SCAN+rVV10": 1.36, "optB88-vdW": 1.12, "RPBE": 1.68, "range": "0.56 eV, 42% of their mean size (0.24 eV without RPBE)", "signs": "agree"}, "in_rev-vdW-DF2": {"copies_by_their_bonds": {"C to 1 Al": 1}, "bonds_to_the_slab_Å": {"C–Al": "2.02"}, "mean_bader_charge_e": -0.7, "work_function_eV": 4.35, "largest_move_of_a_slab_atom_Å": 0.29, "structure_Å": "C 4.05 10.74 2.31; C 5.39 11.01 3.01"}}, {"copies": 4, "per_nm²": 2.9, "each_further_copy_eV": {"rev-vdW-DF2": 1.1, "r²SCAN+rVV10": 1.26, "optB88-vdW": 1.02, "RPBE": 1.69, "range": "0.67 eV, 53% of their mean size (0.24 eV without RPBE)", "signs": "agree"}, "mean_of_all_copies_eV": {"rev-vdW-DF2": 1.13, "r²SCAN+rVV10": 1.29, "optB88-vdW": 1.04, "RPBE": 1.69}, "in_rev-vdW-DF2": {"copies_by_their_bonds": {"C to 1 Al": 4}, "bonds_to_the_slab_Å": {"C–Al": "2.02"}, "to_the_nearest_other_copy_Å": "4.09 to 4.11", "mean_bader_charge_e": -0.68, "work_function_eV": 4.41, "largest_move_of_a_slab_atom_Å": 0.29, "structure_Å": "C 1.37 10.72 2.30; C 2.73 10.53 2.97; C 6.79 10.72 2.30; C 8.16 10.52 2.97; C 6.75 6.57 2.30; C 5.36 6.70 2.94; C 1.33 6.56 2.30; C -0.06 6.69 2.94"}}, {"copies": 6, "per_nm²": 4.3, "each_further_copy_eV": {"rev-vdW-DF2": 1.06, "r²SCAN+rVV10": 1.23, "optB88-vdW": 0.96, "RPBE": 1.65, "range": "0.69 eV, 56% of their mean size (0.27 eV without RPBE)", "signs": "agree"}, "mean_of_all_copies_eV": {"rev-vdW-DF2": 1.1, "r²SCAN+rVV10": 1.27, "optB88-vdW": 1.01, "RPBE": 1.68}, "in_rev-vdW-DF2": {"copies_by_their_bonds": {"C to 1 Al": 6}, "bonds_to_the_slab_Å": {"C–Al": "2.02 to 2.03"}, "to_the_nearest_other_copy_Å": "4.10", "mean_bader_charge_e": -0.68, "work_function_eV": 4.42, "largest_move_of_a_slab_atom_Å": 0.29, "structure_Å": "C -1.40 2.19 2.30; C -2.77 2.08 2.96; C 1.37 10.79 2.32; C 2.74 10.72 2.98; C 4.02 2.19 2.30; C 2.65 2.08 2.96; C 6.79 6.50 2.30; C 5.41 6.59 2.96; C 6.79 10.79 2.32; C 8.17 10.72 2.98; C 1.37 6.50 2.30; C -0.01 6.59 2.96"}}, {"copies": 7, "per_nm²": 5.0, "each_further_copy_eV": {"rev-vdW-DF2": 1.43, "r²SCAN+rVV10": 1.54, "optB88-vdW": 1.34, "RPBE": 2.51, "range": "1.17 eV, 69% of their mean size (0.20 eV without RPBE)", "signs": "agree"}, "mean_of_all_copies_eV": {"rev-vdW-DF2": 1.15, "r²SCAN+rVV10": 1.31, "optB88-vdW": 1.06, "RPBE": 1.8}, "in_rev-vdW-DF2": {"copies_by_their_bonds": {"C to 1 Al": 7}, "bonds_to_the_slab_Å": {"C–Al": "2.02 to 2.04"}, "to_the_nearest_other_copy_Å": "3.36 to 4.05", "work_function_eV": 4.43, "largest_move_of_a_slab_atom_Å": 0.29, "structure_Å": "C 9.54 2.04 2.30; C 10.91 2.17 2.96; C 9.52 6.23 2.29; C 8.17 5.85 2.90; C 4.07 2.28 2.31; C 5.44 2.32 2.99; C 4.11 6.30 2.30; C 2.74 6.20 2.97; C 3.89 11.28 2.17; C 4.04 10.14 3.18; C 0.67 10.31 2.13; C 0.25 11.49 3.00; C 10.05 -1.98 2.18; C 10.46 -3.31 2.81"}}, {"copies": 8, "per_nm²": 5.7, "each_further_copy_eV": {"rev-vdW-DF2": 1.62, "r²SCAN+rVV10": 1.73, "optB88-vdW": 1.54, "RPBE": 2.7, "range": "1.16 eV, 61% of their mean size (0.19 eV without RPBE)", "signs": "agree"}, "mean_of_all_copies_eV": {"rev-vdW-DF2": 1.21, "r²SCAN+rVV10": 1.36, "optB88-vdW": 1.12, "RPBE": 1.91}, "in_rev-vdW-DF2": {"copies_by_their_bonds": {"C to 1 Al": 8}, "bonds_to_the_slab_Å": {"C–Al": "2.03 to 2.04"}, "to_the_nearest_other_copy_Å": "3.28 to 3.77", "work_function_eV": 4.45, "largest_move_of_a_slab_atom_Å": 0.27, "structure_Å": "C 1.23 1.80 2.17; C 1.47 3.03 3.04; C 8.93 2.76 2.11; C 8.51 1.75 3.17; C 9.52 6.47 2.30; C 8.17 6.31 3.01; C 4.68 1.92 2.20; C 5.21 3.19 2.87; C 4.20 6.77 2.27; C 2.88 6.70 3.05; C 3.89 11.36 2.14; C 4.13 10.41 3.31; C 0.79 10.16 2.10; C 0.33 11.22 3.10; C 10.05 -1.79 2.15; C 10.52 -3.03 2.91"}}, {"copies": 9, "per_nm²": 6.4, "each_further_copy_eV": {"rev-vdW-DF2": 1.84, "r²SCAN+rVV10": 1.86, "optB88-vdW": 1.78, "RPBE": 2.86, "range": "1.08 eV, 52% of their mean size (0.08 eV without RPBE)", "signs": "agree"}, "mean_of_all_copies_eV": {"rev-vdW-DF2": 1.28, "r²SCAN+rVV10": 1.41, "optB88-vdW": 1.19, "RPBE": 2.02}, "in_rev-vdW-DF2": {"copies_by_their_bonds": {"C to 1 Al": 8, "C to 2 Al": 1}, "bonds_to_the_slab_Å": {"C–Al": "2.03 to 2.25"}, "to_the_nearest_other_copy_Å": "3.26 to 3.48", "work_function_eV": 4.3, "largest_move_of_a_slab_atom_Å": 0.25, "structure_Å": "C 1.45 6.04 2.13; C 1.12 7.12 3.15; C 8.91 5.91 2.15; C 8.28 6.92 3.11; C 2.79 1.84 1.67; C 3.02 2.86 2.79; C 6.63 10.20 2.13; C 6.90 11.08 3.35; C 3.62 11.53 2.05; C 3.21 10.62 3.20; C 6.68 2.71 2.20; C 6.29 1.81 3.37; C 9.79 1.48 2.15; C 10.19 2.43 3.27; C -0.79 10.36 2.16; C -0.26 11.49 3.04; C 4.53 7.11 2.13; C 4.86 6.14 3.26"}}, {"copies": 10, "per_nm²": 7.1, "mean_of_all_copies_eV": {"rev-vdW-DF2": 1.39, "r²SCAN+rVV10": 1.54, "optB88-vdW": 1.3, "RPBE": 2.19}, "in_rev-vdW-DF2": {"copies_by_their_bonds": {"C to 1 Al": 8, "C to 2 Al": 2}, "bonds_to_the_slab_Å": {"C–Al": "2.00 to 2.31"}, "to_the_nearest_other_copy_Å": "3.26 to 3.44", "work_function_eV": 4.22, "largest_move_of_a_slab_atom_Å": 1.43, "structure_Å": "C 1.19 11.25 2.10; C 0.39 10.34 3.04; C 6.14 6.12 2.21; C 6.93 5.87 3.50; C -1.65 3.03 2.09; C -2.02 2.27 3.37; C 5.33 11.37 0.81; C 5.26 12.27 2.04; C 1.14 1.28 2.08; C 1.35 1.95 3.44; C 2.55 6.20 1.69; C 2.38 4.87 2.39; C 9.74 7.02 2.21; C 10.31 6.32 3.44; C 3.71 9.13 2.86; C 3.84 9.98 4.14; C 7.28 9.63 2.89; C 7.74 10.87 3.68; C 4.61 1.70 2.16; C 5.28 2.74 3.06"}}, {"copies": 12, "per_nm²": 8.6, "mean_of_all_copies_eV": {"rev-vdW-DF2": 1.59, "r²SCAN+rVV10": 1.74, "optB88-vdW": 1.51, "RPBE": 2.49}, "in_rev-vdW-DF2": {"copies_by_their_bonds": {"C to 1 Al": 10, "C to 1 Al and 1 Ti; H to 1 Ti": 1, "C to 2 Al and 1 Ti": 1}, "bonds_to_the_slab_Å": {"C–Al": "1.99 to 2.28", "C–Ti": "2.49 to 2.67", "H–Ti": "2.02"}, "to_the_nearest_other_copy_Å": "3.04 to 3.21", "work_function_eV": 4.08, "largest_move_of_a_slab_atom_Å": 1.45, "structure_Å": "C 2.00 11.88 1.67; C 2.23 11.65 3.16; C 5.48 5.98 1.72; C 5.83 6.03 3.22; C 0.80 3.90 1.14; C -0.23 3.74 2.26; C 5.30 11.38 0.77; C 5.34 12.28 1.99; C 0.92 0.73 2.00; C 0.81 1.08 3.49; C 1.15 6.84 2.49; C 2.15 6.12 3.40; C 8.71 6.54 2.24; C 9.21 6.70 3.69; C 3.62 8.92 2.72; C 4.01 9.12 4.19; C 7.10 9.55 2.87; C 6.99 10.56 4.02; C -0.49 10.01 1.86; C -0.74 10.76 3.16; C 4.01 1.97 2.28; C 3.76 3.07 3.29; C 7.10 2.92 2.13; C 7.49 2.19 3.42"}}, {"copies": 14, "per_nm²": 10.0, "mean_of_all_copies_eV": {"rev-vdW-DF2": 2.09, "r²SCAN+rVV10": 2.23, "optB88-vdW": 2.04, "RPBE": 3.12}, "in_rev-vdW-DF2": {"copies_by_their_bonds": {"C to 1 Al": 10, "C to 1 Al and 1 Ti; H to 1 Ti": 3, "C to 2 Al and 1 Ti; H to 1 Al; H to 1 Ti": 1}, "bonds_to_the_slab_Å": {"C–Al": "2.00 to 2.21", "C–Ti": "2.32 to 2.62", "H–Al": "1.98", "H–Ti": "1.94 to 2.03"}, "to_the_nearest_other_copy_Å": "2.71 to 3.18", "work_function_eV": 3.95, "largest_move_of_a_slab_atom_Å": 1.24, "structure_Å": "C 1.37 2.32 2.35; C 1.42 1.41 3.59; C -1.18 6.83 2.12; C -1.66 7.73 3.25; C 1.86 8.04 1.16; C 0.86 8.90 1.88; C 7.41 9.21 1.08; C 6.41 8.49 1.97; C 5.45 11.95 1.12; C 6.37 11.84 2.34; C 4.07 2.38 2.43; C 4.09 3.02 3.81; C 9.52 1.87 2.15; C 9.52 2.90 3.30; C 3.73 9.84 2.66; C 4.19 10.45 4.00; C 1.08 5.10 1.66; C 1.11 5.43 3.16; C 7.23 5.22 1.83; C 7.17 5.38 3.35; C 6.81 2.30 2.20; C 6.80 1.29 3.35; C 4.12 5.91 2.25; C 4.07 6.67 3.58; C -1.37 11.23 2.46; C -0.41 11.06 3.65; C 0.76 12.64 0.92; C 1.93 12.47 1.89"}}], "denser_layers": "The search stopped once further copies bound over 3.5 eV more weakly than a lone one on PET-MAD. ", "lower_structures": ["In rev-vdW-DF2, with 10 in the cell, a start in which one of the slab's atoms left its site ended 0.34 eV a cell lower, so that layer is at best metastable.", "In rev-vdW-DF2, with 14 in the cell, a start in which one of the slab's atoms left its site ended 8.29 eV a cell lower, so that layer is at best metastable."], "whether_the_methods_agree_on_further_copies": {"margin_eV": 0.05, "on_each_member's_sign": {"agree": 6, "disagree": 0}, "on_each_pair's_order": {"agree": 12, "disagree": 0, "too_close_to_tell": 3}}, "doubts": ["Some of these results are doubtful; see the notes after them."], "notes_on_the_results": {"doubts": ["The layer of 13 has no energy. In DFT one of the slab's atoms left its site.", "With 10, 12, 14 in the cell, atoms of the slab move by up to 1.4 Å, which the listed structures don't show. So those energies include a lifting of atoms or a rebuilding of the face, which wasn't searched for itself. They can lie several eV a cell above the lowest, so no further copy's energy is listed between such a row and the next."]}, "run_times": ["a search for a fragment's layers with the learned potential PET-MAD (182 atoms): 11,547 s on 16 vCPUs (AMD EPYC).", "anneals by molecular dynamics, and relaxations with a learned potential, and not DFT, 10 runs (91 to 182 atoms): 42 to 141 s each on one shared H100.", "relaxations with a learned potential, and not DFT, 10 runs (91 to 182 atoms): 1 to 7 s each on one shared H100.", "rev-vdW-DF2 relaxation of a slab in our DFT code, 46 runs (84 to 182 atoms): 22 to 2,057 s each on 16 vCPUs (AMD EPYC, Intel Xeon).", "rev-vdW-DF2 single point on a slab in our DFT code, with a search for lower electronic states, 11 runs (84 to 182 atoms): 15 to 445 s each on 16 vCPUs (AMD EPYC).", "r²SCAN+rVV10 single point on a slab in our DFT code, with a search for lower electronic states, 10 runs (84 to 182 atoms): 85 to 248 s each on 16 vCPUs (AMD EPYC, Intel Xeon).", "optB88-vdW single point on a slab in our DFT code, with a search for lower electronic states, 10 runs (84 to 182 atoms): 29 to 134 s each on 16 vCPUs (AMD EPYC, Intel Xeon).", "RPBE single point on a slab in our DFT code, with a search for lower electronic states, 10 runs (84 to 182 atoms): 21 to 69 s each on 16 vCPUs (AMD EPYC)."]}